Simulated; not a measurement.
{"formula": "Na3Ac2NpTe6", "space_group": "C2/m", "property": "electric field gradients and quadrupole couplings", "method": {"name": "r²SCAN+rVV10", "program": "dft", "known_error": "In our tests on 74 crystals, none a known magnet or with a U, 83 quadrupole couplings lay typically 10% from the measured ones, but small ones can be far off, and in four salts with nearly degenerate d orbitals Fe's Mössbauer splittings were mostly 1.6 to 3 times too large."}, "notes": ["The gradients are for atoms at rest. Vzz is the tensor's principal value of largest size. A coupling is the size of eQVzz/h, for the isotope's tabulated quadrupole moment Q (Stone, IAEA, INDC(NDS)-0833, 2021). A site's number counts its element's sites in the structure's order.", "Spin–orbit coupling is left out, which can move the gradients at and beside Np and Te. In our tests it moved some heavy elements' by next to nothing, and Bi's in Bi₂Se₃ by over half.", "We haven't compared a gradient at Ac with measurement, so the known error doesn't cover it.", "The gradients are those of the magnetic state, whose order, uneven filling of the orbitals or slight distortion can give a site a gradient or an asymmetry that the structure's symmetry forbids. Where it makes a site's atoms differ, the largest is given. An NQR line leaves out the hyperfine field of that order, which would split it.", "The remaining notes are on the crystal's structure and ground state.", "A partly filled 5f shell has several states in r²SCAN, and a calculation can end in one that is up to 0.1 eV per atom above the lowest, with another gap and another ranking of the magnetic orders.", "The ground state's moments on neptunium are the spins alone, without the orbital moments that spin–orbit coupling brings. The real moments on neptunium, and their order, may be quite different, or they may vanish.", "With moments on an open 5f shell, the gap in r²SCAN+rVV10 was typically one to two thirds of HSE06's in our tests, both without spin–orbit coupling, which may narrow them.", "With spin–orbit coupling a gap in r²SCAN+rVV10 is usually too narrow, so it needn't be nearer the real one than the gap without.", "r²SCAN+rVV10 can choose the wrong magnetic order, or give one to a crystal that really has none."], "caution": "The crystal's structure or ground state is in some doubt; see the notes after the results.", "structure": {"cell": {"a": 20.067, "b": 4.674, "c": 9.189, "beta": 101.76}, "sites": [["Na", "2a", 0, 0, 0], ["Na", "4i", 0.3325, 0, 0.666], ["Ac", "4i", 0.3348, 0, 0.17], ["Np", "2c", 0, 0, 0.5], ["Te", "4i", 0.1625, 0, 0.5748], ["Te", "4i", 0.1654, 0, 0.0864], ["Te", "4i", 0.4976, 0, 0.737]], "relaxed_in": "r²SCAN+rVV10", "starting_structure": "a calculated one from the Alexandria database"}, "values": {"sites": {"Na1": {"Vzz_1e21_V_per_m2": -0.24, "asymmetry": 0.0, "Vzz_axis": "towards a neighbouring Te", "isotope": "23Na", "quadrupole_coupling_size_MHz": 0.602, "highest_NQR_line_MHz": 0.301}, "Na2": {"Vzz_1e21_V_per_m2": 0.12, "asymmetry": 0.44, "Vzz_axis": "towards a neighbouring Te", "isotope": "23Na", "quadrupole_coupling_size_MHz": 0.301, "highest_NQR_line_MHz": 0.155}, "Ac": {"Vzz_1e21_V_per_m2": 3.77, "asymmetry": 0.44}, "Np": {"Vzz_1e21_V_per_m2": null}, "Te1": {"Vzz_1e21_V_per_m2": 3.15, "asymmetry": 0.4}, "Te2": {"Vzz_1e21_V_per_m2": 1.15, "asymmetry": 0.16}, "Te3": {"Vzz_1e21_V_per_m2": 3.73, "asymmetry": 0.72}}}, "ground_state": {"method": "r²SCAN+rVV10", "program": "dft", "energy_above_hull_meV_per_atom": 5, "magnetic_order": "antiferromagnetic"}, "notes_on_the_results": {"notes": ["In 10²¹ V/m², Vzz comes out as +3.51 (asymmetry 0.36) at Np. That isn't given as a value, since the f shell may be partly filled, and this calculation can't be relied on for which of its orbitals are filled.", "The remaining notes are on the crystal's structure and ground state.", "The ground state's band edges weren't searched for again with spin–orbit coupling, so its gap with that may be too wide."]}, "run_times": {"this_property": ["r²SCAN+rVV10 single point with electric field gradients (24 atoms, 48 k-points, spin-polarised): 3.9 min on 16 vCPUs (AMD EPYC)."]}}